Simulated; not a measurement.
{"formula": "RhSbO4", "space_group": "I4_1md", "property": "Seebeck coefficient against doping and temperature", "of": {"carriers": "holes"}, "method": {"name": "Boltzmann equation at a constant relaxation time, on r²SCAN's bands with spin–orbit coupling", "program": "The DFT code and BoltzTraP2 26.3.1", "known_error": "In our tests on 18 doped crystals with gaps under 1 eV in r²SCAN, it missed 76 measured coefficients by 24 μV/K in the median, and nine in ten by under 100."}, "notes": ["BoltzTraP2 interpolated the bands from 113 k-points that symmetry leaves distinct, and misses further points near the edges by about 1 meV.", "Each mass is that of one parabolic band with as many holes and the same conductivity or Seebeck coefficient. Those are of the holes alone, and count the undoped crystal's own among them.", "The values without an axis are for grains of all orientations side by side.", "While one sign of carrier conducts, the coefficient depends on how the relaxation time changes with energy, and not on its length. The second set of values has scattering in proportion to the density of states, which in doped crystals missed measurements by more, nearly always falling short, and sometimes had the wrong sign.", "Doping only moves the Fermi level in the static crystal's bands, which is crude at 10²¹ per cm³. Phonon drag and polarons are left out, and whether the crystal can be so doped or so heated isn't calculated."], "caution": "Some of these results are doubtful; see the notes after them.", "values": {"net_doping_per_cm3": [1e+18, 1e+19, 1e+20, 1e+21], "seebeck_coefficient_microvolt_per_K": {"300 K": [720, 522, 327, 155], "600 K": [476, 602, 409, 214], "900 K": [-371, -26, 428, 248]}, "seebeck_coefficient_with_scattering_by_density_of_states_microvolt_per_K": {"300 K": [630, 432, 237, 72], "600 K": [-650, 380, 350, 168], "900 K": [-401, -474, -9, 225]}, "seebeck_coefficient_by_axis_microvolt_per_K": {"a": {"300 K": [720, 521, 327, 155], "600 K": [472, 601, 408, 213], "900 K": [-371, -29, 426, 246]}, "c": {"300 K": [721, 523, 329, 155], "600 K": [486, 605, 412, 217], "900 K": [-373, -17, 435, 255]}}, "conductivity_over_relaxation_time_1e18_per_ohm_m_s": {"300 K": [0.0073, 0.073, 0.72, 6.1], "600 K": [0.0059, 0.046, 0.46, 4.2], "900 K": [0.15, 0.085, 0.35, 3.3]}, "conductivity_over_relaxation_time_by_axis_1e18_per_ohm_m_s": {"a": {"300 K": [0.0083, 0.082, 0.81, 6.8], "600 K": [0.0066, 0.052, 0.51, 4.7], "900 K": [0.17, 0.095, 0.39, 3.6]}, "c": {"300 K": [0.0055, 0.055, 0.54, 4.6], "600 K": [0.0045, 0.035, 0.35, 3.2], "900 K": [0.11, 0.065, 0.27, 2.6]}}, "undoped_seebeck_coefficient_microvolt_per_K": {"600 K": -530, "900 K": -384}, "undoped_seebeck_coefficient_with_scattering_by_density_of_states_microvolt_per_K": {"600 K": -600, "900 K": -389}, "undoped_seebeck_coefficient_by_axis_microvolt_per_K": {"a": {"600 K": -530, "900 K": -384}, "c": {"600 K": -530, "900 K": -387}}, "undoped_conductivity_over_relaxation_time_1e18_per_ohm_m_s": {"600 K": 0.0089, "900 K": 0.17}, "undoped_conductivity_over_relaxation_time_by_axis_1e18_per_ohm_m_s": {"a": {"600 K": 0.01, "900 K": 0.19}, "c": {"600 K": 0.0065, "900 K": 0.13}}, "undoped_carriers_of_each_sign_per_cm3": {"600 K": 1.5e+17, "900 K": 3.2e+18}, "fermi_level_below_the_valence_band_top_eV": {"300 K": [-0.15, -0.09, -0.03, 0.04], "600 K": [-0.37, -0.25, -0.13, -0.01], "900 K": [-0.51, -0.43, -0.25, -0.07]}, "conductivity_mass_in_electron_masses": {"300 K": [3.8, 3.8, 3.9, 4.7], "600 K": [6.1, 6.1, 6.2, 6.7], "900 K": [8.1, 8.1, 8.1, 8.6]}, "seebeck_mass_in_electron_masses": {"300 K": [5.8, 5.8, 5.9, 6.4], "600 K": [5.6, 5.6, 5.6, 5.4], "900 K": [5.0, 5.0, 5.0, 4.8]}, "highest_power_factor_over_relaxation_time_1e10_W_per_m_K2_s": {"300 K": 15, "600 K": 19, "900 K": 20}, "doping_at_that_power_factor_per_cm3": {"300 K": 1e+21, "600 K": 1e+21, "900 K": 1e+21}, "seebeck_coefficient_at_that_power_factor_microvolt_per_K": {"300 K": 158, "600 K": 214, "900 K": 248}, "gap_of_these_bands_eV": 0.74}, "structure": {"cell": {"a": 6.553, "c": 6.245}, "sites": [["Rh", "4a", 0, 0, 0], ["Sb", "4a", 0, 0, 0.4926], ["O", "8b", 0, 0.192, 0.7406], ["O", "8b", 0, 0.1924, 0.2511]], "relaxed_in": "r²SCAN", "starting_structure": "a calculated one from the Materials Project"}, "ground_state": {"method": "r²SCAN", "program": "dft", "energy_above_hull_meV_per_atom": 0, "magnetic_order": "none"}, "notes_on_the_results": {"notes": ["The undoped crystal's own electrons and holes change the coefficient by 10 μV/K or more up to 10¹⁸ per cm³ at 600 K and up to 10²⁰ at 900 K, and the second set's often at heavier doping and lower temperature too. Those values, of which some even have their sign reversed, hang on the gap, and on giving electrons and holes the same relaxation time. r²SCAN usually makes a gap too narrow. HSE06 gives these bands a gap of 1.98 eV.", "The bands have a gap of 0.74 eV, against a gap of 0.74 eV without spin–orbit coupling.", "Within 0.3 eV of their top, the valence bands have maxima at a point near k = (0, 0, 0.6) (2 valleys), at a point near k = (0.51, 0.01, 0) (4 valleys, in one spin–orbit branch, 0.06 eV lower) and at the zone-boundary point k = (1, 0, 0) (one valley, in one spin–orbit branch, 0.21 eV lower). Here k is in the reciprocal axes of the conventional cell. Valleys with a barrier of under 15 meV between them count as one. Where the coupling parts the spins, a valley that is named for a point may lie beside it.", "The undoped values hang on the gap, and the coefficient above all on the assumption that electrons and holes have the same relaxation time. At 300 K the gap is too wide for the sums to give them.", "The highest power factor is sought among the dopings of 10¹⁷ to 10²¹ per cm³ that give the coefficient the carriers' own sign, and leave the Fermi level within 0.5 eV of the gap. At 600 and 900 K it is still rising at one of those limits.", "The remaining notes are on the crystal's structure and ground state.", "An estimate puts this formula's other structure higher. It rests on a stored DFT result in the DFT code's r²SCAN+D4, shifted by a fit to the scale of the DFT code's r²SCAN. Only the shift depends on a structure that a learned potential relaxed.", "In our tests on compounds of Rh, Ir, Pd, Pt or Au with oxygen or a halogen, so narrow a gap in r²SCAN was typically 45 to 65% narrower than HSE06's, which may itself be too wide."]}, "run_times": {"this_property": ["r²SCAN+SOC single point with band energies, 3 runs (12 atoms, 192 k-points): from 13 s (bands at 19 k-points) to 24 s (bands at 98 k-points) on 16 vCPUs (AMD EPYC), summing to 53 s.", "BoltzTraP2, band interpolation and Boltzmann transport (12 atoms, 12 bands, 113 irreducible k-points): 8 s on 4 vCPUs (AMD EPYC).", "BoltzTraP2, band interpolation and search for valleys (12 atoms, 12 bands, 113 irreducible k-points): 3 s on 4 vCPUs (AMD EPYC).", "Together these used 15 vCPU-minutes."]}}